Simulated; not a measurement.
{"property": "XPS core-level shifts at a defect", "host": "hafnon, HfSiO₄", "formula": "HfSiO4", "space_group": "I4_1/amd", "defect": "Ti on a site of Hf next to a vacancy of O", "symbol": "Ti_Hf–v_O(0)", "charge": 0, "series": ["Core-level shifts of Ti in hafnon, HfSiO₄", "Core-level shifts of the host's atoms around a guest on a site of Hf next to a vacancy of O in hafnon, HfSiO₄"], "method": "Every value is calculated by DFT, and not measured, in the plane-wave PAW program VASP 6.6.1. The cell has 180 sites, on a lattice from r²SCAN in our DFT code, with one mean-value k-point, a cutoff of 410 eV and the PAW files Hf_sv_GW, O, Si_GW and Ti_sv. The start is the lowest state of this charge in an earlier search of many sites, shapes and spins, in r²SCAN and HSE06. Its relaxation is in the meta-GGA r²SCAN, as a closed shell. That state's bonds, charges and core levels are used to choose at most three atoms, within 5.5 Å of the defect. On that structure, r²SCAN, the screened hybrid HSE06 and the GGA PBEsol give each one's binding energy as the difference of two total energies (ΔSCF), without and with a whole core hole. Its electron leaves the cell, the valence electrons relax, and the atoms and the other core electrons are held. The hole has no spin, and there is no spin–orbit coupling. Such an energy holds a constant of the PAW file, so only its shift is given, from a reference in the same supercell. Our own code aligns each cell with the perfect one by its far atoms' core levels, and takes out the potential of a charged defect's images, as Kumagai and Oba's point charges (Phys. Rev. B 89, 195205) in the crystal's calculated static permittivity. Bader charges are from critic2, with the smooth valence density summed in the whole density's basins, so they can differ from all-electron ones. The warm-ups start from neutral atoms' density, which in a charged cell draws a harmless warning from VASP's mixer (BRMIX).", "definitions": "A positive shift is to a higher binding energy. It's that between two peaks of one sample, with one Fermi level, in the limit of few defects. A defect that moves the Fermi level also moves all the peaks together, which isn't counted. A charged defect's own potential is counted, with no screening by free carriers or by a nearby defect of the other sign. The initial-state part is from the Kohn–Sham core level in the ground state, and the screening part is the rest, which is negative where the electrons screen the hole better than at the reference. The final state is the one that an SCF with a closed shell reached, and there are no satellites, widths or intensities. Few atoms lie beside a dilute defect, so a shift doesn't show that its peak could be seen. A small v is a vacancy.", "lab_check": "This method missed its lab check, whose mark was a mean miss of 25%. On 36 shifts of a host's atom with one or two known bonds changed, r²SCAN's mean miss was 0.63 eV, or 56% of the measured shifts' mean size (59% in HSE06 and 52% in PBEsol). Of the 34 that were measured at 0.3 eV or more, it gave 33 the right sign and 1 almost no shift, but it gave the smaller shift of Si–H in silicon the wrong sign. All are lines of O, C, Si, Ge or As, so no metal's line was checked, and none was measured at a lone defect in a bulk crystal. They are of the same bond at a surface, at an interface or in a film, where its strain, screening and charge differ. Our shift was too large in 13 of the 14 where our defect was charged (mostly O–H), and too small in 15 of the 22 where it was neutral. On 6 shifts between two forms of a guest, mostly in heavily doped or implanted samples, r²SCAN's mean miss was 2.55 eV (89%), with every sign right. Most of that miss is from two shifts in SiO₂ between forms of opposite charge, which it made about 2.5 times too large.", "known_error": "In our tests in r²SCAN, a cell about twice as large moved 35 shifts at 16 charged defects by a mean 0.02 eV (1.5% of their mean size) and at most 0.08, and 12 shifts at 6 neutral ones by a mean 0.04 eV (6%) and at most 0.15, at a deep defect in silicon. A cutoff of 600 eV with harder PAW files for the light elements moved 20 shifts by a mean 0.01 eV (0.7%). Like atoms' core levels in the perfect cells differ by up to 0.04 eV, and mostly by under 0.01, so a shift of under 0.1 eV means little. Searching 61 defects again, with three times the random moves, found a lower state at 7 of their 183 stable charges (4%).", "notes": ["Any electrons in the empty site are counted in its neighbours' Bader charges, and can be shared out unevenly among like atoms, so only their sum is reliable.", "In our tests on a few gas molecules, the frozen core of this PAW file for Si made Si 2p shifts about 10% larger than all-electron ΔSCF's in PySCF with bonds to F or Cl, and about 20% with bonds to O."], "lines": [{"line": "Ti 2p", "atom": "Ti1", "which": "the defect's own Ti", "neighbours_in_r²SCAN": "7 O at 2.02 to 2.24 Å", "Bader_charge_in_r²SCAN_e": 2.29, "against": "the line of Ti_Hf(0) in the same crystal", "note": "With the hole the far atoms feel only part of the charge that they do of a hole in the perfect crystal (68% in r²SCAN, 64% in HSE06 and 65% in PBEsol). So some charge may have fallen towards that hole, or another final state may lie close by, and this shift is less sure.", "shift_eV": {"r²SCAN": -1.03, "HSE06": -1.37, "PBEsol": -0.92}, "agreement_between_methods": "The three methods agree on the sign. They span 0.45 eV, or 41% of their mean size.", "parts_in_r²SCAN_eV": {"initial_state": -0.67, "screening": -0.36}, "alignment_and_images_included_in_r²SCAN_eV": -0.03, "reference_sites_in_r²SCAN": [{"neighbours": "8 O at 2.04 to 2.23 Å", "Bader_charge_e": 2.4}]}, {"line": "O 1s", "atom": "O6", "which": "the O whose bonds the defect changes most, or one of several such, which is on or near a site of its own, 2.1 Å from the nearest part of the defect", "neighbours_in_r²SCAN": "1 Si at 1.66 Å, 1 Ti at 2.06 Å and 1 Hf at 2.22 Å", "Bader_charge_in_r²SCAN_e": -1.46, "against": "the line of O in the perfect crystal", "shift_eV": {"r²SCAN": 0.05, "HSE06": 0.09, "PBEsol": 0.04}, "agreement_between_methods": "The three methods agree that it's within 0.1 eV of zero. They span 0.05 eV.", "parts_in_r²SCAN_eV": {"initial_state": 0.37, "screening": -0.32}, "alignment_and_images_included_in_r²SCAN_eV": -0.06, "reference_sites_in_r²SCAN": [{"neighbours": "1 Si at 1.62 Å and 2 Hf at 2.12 to 2.26 Å", "Bader_charge_e": -1.48}]}, {"line": "Si 2p", "atom": "Si2", "which": "the Si whose bonds the defect changes most, or one of several such, which is on or near a site of its own, 1.4 Å from the nearest part of the defect", "neighbours_in_r²SCAN": "3 O at 1.65 to 1.68 Å", "Bader_charge_in_r²SCAN_e": 2.03, "against": "the line of Si in the perfect crystal", "shift_eV": {"r²SCAN": -1.18, "HSE06": -1.14, "PBEsol": -0.99}, "agreement_between_methods": "The three methods agree on the sign. They span 0.19 eV, or 17% of their mean size.", "parts_in_r²SCAN_eV": {"initial_state": -0.29, "screening": -0.89}, "alignment_and_images_included_in_r²SCAN_eV": -0.06, "reference_sites_in_r²SCAN": [{"neighbours": "4 O at 1.62 Å", "Bader_charge_e": 3.19}]}], "structure_in_r²SCAN": {"shape": "One Ti lies on an 8-fold site of Hf, with 7 O at 2.02 to 2.24 Å. A 3-fold site of O is empty, 2.28 Å from the Ti.", "largest_force_eV_per_Å": 0.03, "triplet_above_the_closed_shell_at_this_structure_and_k_point_eV": 1.89, "nearest_and_most_shifted_atoms": {"columns": "atom, x, y and z (Å from the defect's middle), Bader charge (e), and initial-state shift (eV; Hf 4f, O 1s, Si 2p and Ti 2p) from its own site in the perfect crystal, or for one of the defect's own atoms from its reference", "rows": ["Ti1 0.000 0.629 -0.951 +2.29 -0.67", "Si2 0.001 0.396 1.898 +2.03 -0.29", "O3 0.003 2.603 -1.369 -1.44 +0.15", "O4 -1.997 0.566 -0.533 -1.45 +0.11", "O5 1.999 0.562 -0.533 -1.45 +0.11", "O6 -0.002 -1.405 -1.266 -1.46 +0.37", "Hf7 -0.001 -2.687 0.549 +2.64 +0.21", "O8 0.001 1.714 0.899 -1.46 +0.02", "O9 1.207 0.580 -2.842 -1.45 -0.04", "O10 -1.208 0.581 -2.843 -1.45 -0.04", "O11 1.204 0.531 3.055 -1.47 -0.15", "O12 -1.203 0.534 3.055 -1.47 -0.15", "O13 1.209 -2.674 2.431 -1.49 +0.15", "O14 -1.211 -2.674 2.430 -1.49 +0.15", "Si15 0.000 0.590 -3.923 +3.18 -0.07", "O16 -2.073 -2.681 0.126 -1.48 +0.05", "Si17 -0.004 -2.607 -2.406 +3.18 +0.22", "O18 0.002 -4.753 0.947 -1.47 +0.15"]}, "references": {"Ti_Hf(0)": "One Ti lies on an 8-fold site of Hf, with 8 O at 2.04 to 2.23 Å."}, "primitive_cell_Å": ["3.2906 3.2906 2.9854", "-3.2906 -3.2906 2.9854", "3.2906 -3.2906 -2.9854"], "supercell_matrix": [[3, 1, 1], [-1, 0, 2], [-2, -3, -2]], "nearest_image_Å": 13.7}, "run_times": ["r²SCAN relaxation in VASP, with core levels and a triplet's single point, 2 runs (179 to 180 atoms): 1,783 to 1,825 s each on 16 vCPUs (AMD EPYC).", "r²SCAN relaxation of the perfect cell in VASP, with core levels (180 atoms): 632 s on 16 vCPUs (AMD EPYC).", "r²SCAN single point in VASP, and its Bader charges in critic2, 3 runs (179 to 180 atoms): 378 to 455 s each on 16 vCPUs (AMD EPYC, Intel Xeon).", "r²SCAN single points without a core hole and with each, in VASP, from a semilocal warm-up, 4 runs (179 to 180 atoms): 957 to 1,734 s each on 16 vCPUs (AMD EPYC, Intel Xeon).", "HSE06 single point without a core hole, in VASP, from a semilocal warm-up, 3 runs (179 to 180 atoms): 2,839 to 3,254 s each on 16 vCPUs (AMD EPYC, Intel Xeon).", "HSE06 single point with a core hole, in VASP, from a semilocal warm-up, 6 runs (179 to 180 atoms): 2,060 to 21,988 s each on 16 vCPUs (AMD EPYC, Intel Xeon).", "PBEsol single points without a core hole and with each, in VASP, from a semilocal warm-up, 4 runs (179 to 180 atoms): 499 to 1,385 s each on 16 vCPUs (AMD EPYC).", "PBEsol single point without a core hole, in VASP, from a semilocal warm-up (180 atoms): 259 s on 16 vCPUs (AMD EPYC)."]}